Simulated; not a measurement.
{"formula": "Sr3WO6", "space_group": "R-3", "property": "point defect", "of": {"defect": "Nd on Sr's site"}, "method": {"name": "r²SCAN supercell at one k-point, searched from several starting structures in PBEsol, corrected for its size, and set against HSE06's band edges, with the 4f electrons of Nd held in the core, as many as Nd³⁺ has", "program": "VASP 6.6.1, with our DFT code for the band edges and the permittivity, and pydefect 0.10.1 for the correction", "known_error": "This sort of defect wasn't checked systematically, but donors' levels deeper than 0.1 eV were 0.4 eV from measured ones on average, and anion vacancies' 0.6 eV; any level at which the 4f shell of Nd gains or loses an electron is missing, and so is any charge that needs one; formation energies were 0.5 eV off for Schottky and Frenkel pairs, nearly all in halides, and a like calculation of neutral oxygen vacancies was 0.8 eV off."}, "notes": ["Charges from +1 to −1 were calculated, in a supercell of 60 atoms whose images lie 9.8 Å apart. There, at one mean-value k-point, away from Γ, VASP relaxed ten defect structures with PBEsol, and then, with r²SCAN, the best at each charge that the defect held. A relaxation stops, often at its first step in the second functional, once it is predicted to gain under 4 meV more in the first or 8 meV in the second, and that gain is counted. One that runs out of steps may have up to 50 meV left. The size correction (after Kumagai and Oba) uses a static permittivity of 11.9 to 13.5 by axis.", "Only the nearest neighbours are listed, so longer bonds may be left out. In such a compound of W, HSE06's gap may be too wide as well as too narrow, and the levels' depths err with it. The edges' error also passes into the formation energies of charged states, and of those with a shallow or localised carrier.", "The remaining notes are on the crystal's structure and ground state.", "In a wide-gap oxide of Ti, V, Nb, Ta, Mo or W, the gap in r²SCAN is typically 0 to 15% below the measured edge of absorption, by our tests."], "caution": "Some of these results are doubtful; see the notes after them.", "structure": {"cell": {"a": 9.828, "c": 11.479}, "sites": [["Sr", "18f", 0.0403, 0.2696, 0.2061], ["W", "3a", 0, 0, 0], ["W", "3b", 0, 0, 0.5], ["O", "18f", 0.0256, 0.1707, 0.9013], ["O", "18f", 0.0259, 0.1764, 0.4071]], "relaxed_in": "r²SCAN", "starting_structure": "a calculated one from the Alexandria database"}, "values": {"host_band_gap_eV": 4.73, "stable_charges": [1, 0], "further_charges_may_be_stable": true, "transition_levels": [{"charges": "+1/0", "above_valence_band_eV": 3.75, "below_conduction_band_eV": 0.99, "kind": "electron localised at the defect"}], "formation_energy_with_fermi_level_at_valence_band_top_eV": {"+1": -3.22, "0": 0.53}, "formation_energy_with_fermi_level_in_mid_gap_eV": -0.85, "growth_for_these_energies": {"favours_the_defect": "most", "chemical_potentials_from_elements_at_0_K_eV": {"Nd": -3.11, "Sr": -2.0}, "in_equilibrium_with": ["elemental W", "solid Sr₂WO₅ from our own calculations", "solid Nd₂O₃ from the Materials Project"]}, "unpaired_electrons_outside_4f_shells": {"+1": 0, "0": 1}, "capture_of_a_carrier": {"charge_before": 0, "captures": "hole", "zero_phonon_line_eV": 3.75, "relaxation_energy_eV": 0.93, "mean_phonon_energy_meV": 78, "huang_rhys_factor": 12.0, "classical_barrier_to_nonradiative_capture_eV": 2.12, "emission_peak_if_radiative_eV": 2.81, "emission_width_at_300_K_eV": 0.67}}, "ground_state": {"method": "r²SCAN", "program": "our DFT code", "energy_above_hull_meV_per_atom": 22, "magnetic_order": "none"}, "notes_on_the_results": {"notes": ["Aligned by the mean electrostatic potential, HSE06's valence-band top lies 0.72 eV below r²SCAN's, and its conduction-band bottom 0.42 eV above r²SCAN's, whose gap is 3.59 eV with the supercell's settings. These values leave out spin–orbit coupling, which narrows the ground state's gap by 0.06 eV. Unless it is said below, a deep level stays put while those edges move, so its depth changes by that edge's shift.", "At the level (+1/0) the electron is localised on a single W (one with 6 O neighbours). Its energy is taken from the orbital that it fills, in the distorted cell with that orbital empty, since r²SCAN would spread it out, and moves with the conduction-band bottom from r²SCAN to HSE06. It isn't known whether the defect can turn negative, since no starting structure put a second electron into the first one's distortion.", "At a charge of +1, it has 6 O at 2.34 to 2.45 Å, where Sr had 6 O at 2.46 to 2.59 Å. At a charge of 0 the defect has the localised electron. 73% of its orbital is on one W, with 13% in all on two O nearby. The W's 6 bonds to O, of 1.91 to 1.98 Å, lengthen by between 0.00 and 0.09 Å.", "At a charge of 0 the defect can capture a hole from the valence-band top, which frees 3.75 eV. The atoms then move, by 1.5 amu^½ Å in mass-weighted distance, and give 0.93 eV to phonons, so the emission peaks at 2.81 eV. Of that relaxation, 0.36 eV is the correction for the cell's size, mostly for the ions' polarisation beyond it. The motion and its forces are only those within the cell. By the forces that set off that motion, the phonons' mean energy is 78 meV, and so the Huang–Rhys factor is 12. That makes the band 0.64 eV wide at half its height in the cold, and 0.67 eV at 300 K. The two states' parabolas cross 2.1 eV up, which is the classical barrier to capture without light. Any error in HSE06's gap passes into these energies. Stiff modes rule the phonons' mean energy, so the Huang–Rhys factor is a lower bound. This isn't the light of a transition within Nd's own d or f shells, which wasn't calculated. The hole is taken from its band's edge, though by this method it first traps itself in this crystal, by 0.86 eV, which would lower the zero-phonon line by as much. In our tests in GaN, this method's emission peaks were 0.15 to 0.9 eV too low.", "The 4f electrons of Nd are held in the core, so any band edge, level or trapping that they would bring is left out. At a charge of −1 the extra electrons spread widely from each of the search's usual starting structures that settled in PBEsol, whose conduction band lies too low. So four distorted starting structures were relaxed again at a k-point where that band lies 0.14 eV higher. None gave a settled structure with those electrons localised in the gap. A DX centre isn't ruled out.", "By this method an electron also traps itself in the perfect crystal, by 0.57 eV, so no more than the rest of its depth binds it to the defect.", "O₂ is taken as no richer than at 1000 K and 1 bar, and all else is at 0 K. With the Fermi level less than 3.22 eV above the valence-band top its energy is below zero, so it would form until it had pushed the Fermi level back.", "The remaining notes are on the crystal's structure and ground state.", "The crystal lies 22 meV per atom above another structure of this formula, one from the Materials Project in space group P1."]}, "run_times": {"this_property": ["Our DFT code, r²SCAN single point (20 atoms, 32 k-points): 9 s on 4 vCPUs (Intel Xeon).", "Our DFT code, HSE06 single point with band energies (20 atoms, 3×3×3 k-mesh, bands at 1 k-point): 35 s on 16 vCPUs (AMD EPYC).", "Our DFT code, r²SCAN single point with band energies (20 atoms, 54 k-points, bands at 4 k-points): 16 s on 4 vCPUs (Intel Xeon).", "Our DFT code, r²SCAN DFPT Γ-point phonons, permittivity and Born charges with their ground state (20 atoms, 32 k-points, further k-points of its own for the field's response): 34 s on 16 vCPUs (AMD EPYC).", "pydefect, finite-size charge corrections, 17 runs: 2 to 3 s each on 4 vCPUs (Intel Xeon), summing to 35 s.", "Its runs, timed or not, include those on the perfect crystal, and any on an element, but not those behind its hull of competing phases."]}}